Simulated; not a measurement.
{"material": "Ga0.75Sc0.25N with Gd on 12.5% of the cation sites, stress-free", "series": ["Wurtzites with 6 Gd on cation sites, in a cell of 48 formula units, stress-free: the host changes", "Ga0.75Sc0.25N with 6 X on cation sites, in a cell of 48 formula units, stress-free: the element X changes", "Ga0.75Sc0.25N with n Gd on cation sites, in a cell of 48 formula units, stress-free: the number n changes"], "method": "Plane-wave PAW DFT in our DFT code, with static nuclei, in a neutral periodic cell of 48 formula units, Ga30Sc12Gd6N48. Structures were searched with the learned potential PET-MAD, which also proposed the steps, and relaxed on r²SCAN+rVV10's forces at the k-point (¼, ¼, ¼). Values in r²SCAN, PBEsol and LDA are each relaxed again in that functional, on its own lattice, and HSE06's are single points on the r²SCAN+rVV10 structures. Energies, gaps and charges are taken on four k-points that include Γ, after a search for lower electronic states, which also tries spin in the main method, and in the others if the gap is narrow. A gap is between the last filled and the first empty level there, a defect's included. The smooth cutoff is centred at 570 eV, or 510 eV in HSE06. The cell's size and c/a are free, and it keeps its hexagonal shape. The cations are in one fixed quasi-random arrangement. The 4f shell of Gd is held in the core. Coordinations are Hoppe's effective ones, with their weighted bond lengths. The dopants' and vacancies' sites aren't searched again in the reversed state, so it can differ in energy. Uniform reversal is a climbing elastic band on which the columns of atoms along c are held in step. The atoms are otherwise free. A barrier is its top over the starting state. That top wasn't tested for a second unstable direction, so a lower way may lie beside it. The polarisation is half the charge that a reversal moves along c, by Berry phases. Those phases, and the images' and the reversed state's energies, are at (¼, ¼, ¼). The steepest slope is the field along c at which the band's own path would run downhill throughout. Nothing is relaxed in a field, so it only estimates the intrinsic coercive field. Real films switch by nuclei and moving walls, at lower fields. The free path holds no atoms, and its barrier depends on the cell's size. It was searched with PET-MAD, on which its way between the saddles rests. The other methods have only the saddle that is highest in the main one.", "known_errors": ["The checks against measurements give mean differences, for r²SCAN+rVV10 unless another method is named. Our marks were set beforehand. A value's is in brackets, and changes between compositions or stresses have to be within 50% of their size, with 80% going the right way.", "The polarisation, against the remanent one of AlScN, AlBN, AlYN, AlGdN, GaScN and ZnMgO films: 7% off on 15 values (mark 10%); the changes are 37% off; 6 of 6 go the right way. This met our marks.", "The steepest slope of a uniform reversal's energy against its polarisation, in stress-free cells, against alloy films' coercive fields: 4.0 times as large on 9 values (mark 50%). This missed our marks. In clamped AlScN it's 6 times. Films switch by nuclei and moving walls.", "That slope's relative changes, against those of coercive fields: the changes are 39% off; 12 of 14 go the right way. This met our marks.", "Barriers have no measured values. Other dopants weren't checked, nor the effects of vacancies.", "VASP's r²SCAN+rVV10 differs by 1% on 6 barriers (of 228 meV per formula unit on average).", "In undoped crystals, on 24 barriers (of 409 meV per formula unit on average), the differences from the RPA are 3% for r²SCAN+rVV10, 4% for r²SCAN, 8% for PBEsol, 4% for LDA and 2% for HSE06.", "The free path is searched twice, the second time harder, and the lower sound one is kept. ", "Our DFT code warns that the Berry phases' mesh is coarse, but 2×2×4 k-points changed 7 polarisations by 0.2% at most.", "Another quasi-random arrangement of the dopants changed 12 uniform barriers by 4% on average, and 19 meV per formula unit at most."], "starting_state": {"r²SCAN+rVV10": {"a_A": 3.366, "c_A": 5.207, "c_over_a": 1.547, "mean_u": 0.392, "least_and_most_buckling_of_a_column_A": [0.37, 0.67], "volume_per_cation_site_A3": 25.55, "by_element": {"Ga": {"coordination": 3.9, "bond_A": 1.966, "bader_charge_e": 1.62}, "Gd": {"coordination": 4.1, "bond_A": 2.253, "bader_charge_e": 1.89}, "Sc": {"coordination": 4.0, "bond_A": 2.091, "bader_charge_e": 1.89}, "N": {"coordination": 3.7, "bond_A": 2.009, "bader_charge_e": -1.73}}}, "gap_eV": {"r²SCAN+rVV10": 2.59, "HSE06": 3.38}}, "uniform_reversal": {"by the layered hexagonal structure": {"motion": "Each buckled layer flattens, and buckles the other way.", "barrier_meV_per_formula_unit": {"r²SCAN+rVV10": 200.7, "r²SCAN": 209.9, "PBEsol": 178.1, "LDA": 179.8, "HSE06": 207.9}, "polarisation_uC_per_cm2": {"r²SCAN+rVV10": 107.7, "r²SCAN": 108.0, "PBEsol": 107.8, "LDA": 109.1}, "steepest_slope_as_a_field_there_and_back_MV_per_cm": {"r²SCAN+rVV10": [19.1, 19.4], "r²SCAN": [19.2, 19.7], "PBEsol": [17.0, 17.5], "LDA": [17.7, 17.9]}, "reversed_state's_energy_meV_per_formula_unit": {"r²SCAN+rVV10": 3.8, "r²SCAN": 3.4, "PBEsol": 2.7, "LDA": 3.3}, "r²SCAN+rVV10": {"anions'_mean_travel_against_the_cations_A": 1.133, "effective_charge_of_an_anion_over_that_travel_e": -3.03, "images": {"charge_switched_uC_per_cm2": [0.0, 6.7, 16.1, 29.5, 49.7, 77.1, 109.7, 141.5, 168.1, 187.3, 200.3, 209.2, 215.4], "energy_meV_per_formula_unit": [0.0, 7.7, 32.5, 73.3, 126.0, 177.3, 200.3, 177.8, 127.5, 76.2, 36.2, 11.7, 3.8], "largest_force_left_eV_per_A": 0.08}}, "top": {"r²SCAN+rVV10": {"a_A": 3.503, "c_A": 4.664, "c_over_a": 1.331, "mean_u": 0.5022, "least_and_most_buckling_of_a_column_A": [-0.02, 0.01], "volume_per_cation_site_A3": 24.78, "by_element": {"Ga": {"coordination": 3.7, "bond_A": 1.991, "bader_charge_e": 1.64}, "Gd": {"coordination": 4.7, "bond_A": 2.277, "bader_charge_e": 1.88}, "Sc": {"coordination": 4.6, "bond_A": 2.134, "bader_charge_e": 1.9}, "N": {"coordination": 3.9, "bond_A": 2.047, "bader_charge_e": -1.74}}}, "gap_eV": {"r²SCAN+rVV10": 1.73, "HSE06": 2.45}}}}, "lowest_free_path_found": {"search": "PET-MAD relaxed 10 paths, towards 1 reversed state. The one that was kept, by its r²SCAN+rVV10 top, began as the route by the layered hexagonal structure, taken by single columns. It has 17 high summits in PET-MAD, of which r²SCAN+rVV10 refined 1.", "barrier_meV_per_formula_unit": {"r²SCAN+rVV10": 69.0, "r²SCAN": 65.3, "PBEsol": 63.7, "LDA": 67.5, "HSE06": 63.1}, "r²SCAN+rVV10": {"barrier_eV_per_cell": 3.31, "barrier_over_the_lowest_uniform_one": 0.34, "columns_at_the_top": {"under a fifth of the way": 13, "on their way": 1, "over four fifths of the way": 10}}, "top": {"r²SCAN+rVV10": {"a_A": 3.386, "c_A": 5.217, "c_over_a": 1.541, "mean_u": 0.4823, "least_and_most_buckling_of_a_column_A": [-0.67, 0.67], "volume_per_cation_site_A3": 25.9, "by_element": {"Ga": {"coordination": 3.9, "bond_A": 1.96, "bader_charge_e": 1.63}, "Gd": {"coordination": 4.2, "bond_A": 2.262, "bader_charge_e": 1.9}, "Sc": {"coordination": 4.0, "bond_A": 2.094, "bader_charge_e": 1.89}, "N": {"coordination": 3.7, "bond_A": 2.005, "bader_charge_e": -1.73}}}, "gap_eV": {"r²SCAN+rVV10": 2.27, "HSE06": 3.03}}}, "changes": {"from": "GaN with Sc on 25% of the cation sites, stress-free", "the barrier to uniform reversal by the layered hexagonal structure, in meV per formula unit": {"r²SCAN+rVV10": -67.5, "r²SCAN": -68.9, "PBEsol": -70.2, "LDA": -72.3, "HSE06": -68.2, "methods_agree_on_the_sign": "yes"}, "the barrier on the lowest free path found, in meV per formula unit": {"r²SCAN+rVV10": -26.4, "r²SCAN": -25.4, "PBEsol": -25.0, "LDA": -26.9, "HSE06": -25.0, "methods_agree_on_the_sign": "yes"}, "the polarisation that reverses by the layered hexagonal structure, in μC/cm²": {"r²SCAN+rVV10": -13.7, "r²SCAN": -13.1, "PBEsol": -13.7, "LDA": -14.6, "methods_agree_on_the_sign": "yes"}}, "r²SCAN+rVV10_structure_at_the_top_by_the_layered_hexagonal_structure": {"cell_A": [[10.509, 0.0, 0.0], [0.0, 12.135, 0.0], [0.0, 0.0, 9.328]], "fractional_positions": {"Ga": "0.9987 0.0007 0.9765; 0.1651 0.2426 0.9723; 0.9975 0.1577 0.2203; 0.1764 0.4112 0.2181; 0.9920 0.9983 0.4692; 0.9965 0.1519 0.7220; 0.0007 0.4962 0.9833; 0.1634 0.9235 0.2225; 0.0043 0.5019 0.4649; 0.1657 0.7555 0.4742; 0.9957 0.6757 0.7281; 0.1601 0.9182 0.7211; 0.3397 0.1654 0.2171; 0.4963 0.4085 0.2254; 0.5102 0.2445 0.4780; 0.3340 0.5050 0.9715; 0.4995 0.7563 0.9730; 0.5012 0.9243 0.2176; 0.4987 0.7559 0.4715; 0.5049 0.9178 0.7279; 0.8442 0.2425 0.9778; 0.6667 0.1640 0.2150; 0.6658 0.0063 0.4721; 0.8281 0.2355 0.4660; 0.6724 0.1585 0.7315; 0.8296 0.7577 0.9764; 0.8301 0.9254 0.2217; 0.6618 0.4969 0.4621; 0.6638 0.6748 0.7264; 0.8318 0.9225 0.7303", "Gd": "0.1660 0.2433 0.4629; 0.1652 0.4193 0.7327; 0.9998 0.6679 0.2216; 0.8341 0.4101 0.7142; 0.6658 0.5038 0.9786; 0.8257 0.7568 0.4849", "Sc": "0.1604 0.7555 0.9640; 0.3272 0.9968 0.9744; 0.5025 0.2499 0.9712; 0.3385 0.9914 0.4710; 0.3389 0.1588 0.7256; 0.5033 0.4171 0.7123; 0.3357 0.6747 0.2191; 0.3376 0.5055 0.4646; 0.3377 0.6780 0.7187; 0.6708 0.9988 0.9758; 0.8376 0.4022 0.2291; 0.6551 0.6760 0.2240", "N": "0.9982 0.9971 0.2223; 0.1737 0.2440 0.2094; 0.9841 0.1550 0.4590; 0.1639 0.4266 0.4674; 0.9980 0.9947 0.7251; 0.1544 0.2302 0.7291; 0.0023 0.1621 0.9866; 0.1707 0.4186 0.9840; 0.0127 0.4824 0.2240; 0.1755 0.7672 0.2131; 0.0133 0.6641 0.4806; 0.1522 0.9157 0.4720; 0.9961 0.5216 0.7263; 0.1566 0.7585 0.7301; 0.9870 0.6628 0.9712; 0.1545 0.9237 0.9735; 0.3327 0.0040 0.2245; 0.5010 0.2461 0.2181; 0.3573 0.1596 0.4826; 0.5074 0.4050 0.4754; 0.3329 0.9860 0.7227; 0.5170 0.2427 0.7330; 0.3289 0.1671 0.9631; 0.4804 0.4165 0.9653; 0.3387 0.4945 0.2303; 0.4946 0.7681 0.2233; 0.3315 0.6834 0.4715; 0.5146 0.9150 0.4720; 0.3438 0.5118 0.7083; 0.5113 0.7604 0.7233; 0.3392 0.6670 0.9709; 0.4980 0.9132 0.9756; 0.6644 0.0031 0.2193; 0.8329 0.2337 0.2291; 0.6648 0.1645 0.4682; 0.8340 0.4142 0.4630; 0.6654 0.9987 0.7305; 0.8368 0.2229 0.7173; 0.6821 0.1706 0.9800; 0.8506 0.4024 0.9814; 0.6577 0.4928 0.2272; 0.8195 0.7680 0.2234; 0.6447 0.6578 0.4674; 0.8268 0.9374 0.4791; 0.6611 0.5172 0.7182; 0.8290 0.7576 0.7367; 0.6638 0.6871 0.9824; 0.8427 0.9174 0.9738"}}, "run_times": ["one route's r²SCAN+rVV10 relaxations and elastic bands in our DFT code, with starts and steps from PET-MAD (96 atoms): 950 s on 8 vCPUs (AMD EPYC).", "a search for paths with PET-MAD, and its r²SCAN+rVV10 saddles in our DFT code, 2 runs (96 atoms): 2,626 to 5,581 s each on 16 vCPUs (AMD EPYC).", "r²SCAN+rVV10 single points in our DFT code, with a search for lower electronic states and Bader charges (96 atoms): 561 s on 16 vCPUs (AMD EPYC).", "the phases, bands and saddle relaxed again in r²SCAN, in our DFT code, with steps from PET-MAD (96 atoms): 552 s on 8 vCPUs (AMD EPYC).", "r²SCAN single points in our DFT code, with a search for lower electronic states (96 atoms): 252 s on 16 vCPUs (AMD EPYC).", "the phases, bands and saddle relaxed again in PBEsol, in our DFT code, with steps from PET-MAD (96 atoms): 834 s on 8 vCPUs (AMD EPYC).", "PBEsol single points in our DFT code, with a search for lower electronic states (96 atoms): 189 s on 16 vCPUs (Intel Xeon).", "the phases, bands and saddle relaxed again in LDA, in our DFT code, with steps from PET-MAD (96 atoms): 844 s on 8 vCPUs (AMD EPYC).", "LDA single points in our DFT code, with a search for lower electronic states (96 atoms): 125 s on 16 vCPUs (AMD EPYC).", "HSE06 single points in our DFT code, with a search for lower electronic states (96 atoms): 45 s on one H200.", "r²SCAN+rVV10 single points in our DFT code, with a search for lower electronic states and Berry phases (96 atoms): 485 s on 16 vCPUs (AMD EPYC).", "r²SCAN single points in our DFT code, with a search for lower electronic states and Berry phases (96 atoms): 472 s on 16 vCPUs (Intel Xeon).", "PBEsol single points in our DFT code, with a search for lower electronic states and Berry phases (96 atoms): 288 s on 16 vCPUs (AMD EPYC).", "LDA single points in our DFT code, with a search for lower electronic states and Berry phases (96 atoms): 261 s on 16 vCPUs (AMD EPYC)."]}